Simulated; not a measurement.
{"formula": "LaIrAuSn2", "space_group": "P4/nmm", "property": "optical response and colour of a metal", "method": {"name": "r²SCAN", "program": "dft", "known_error": "In our tests on 21 metals, its reflectance near 633 nm missed the measured one by 4 percentage points in the median, but by 19 to 28 in copper, TiN and AuAl₂, and in an earlier test by 38 in VN."}, "notes": ["The spectrum is that of independent particles, without local fields or spin–orbit coupling. The free electrons' damping isn't calculated, but taken as 0.1 eV. The transitions between bands are smeared by 0.1 eV, and their lifetimes, which would smooth peaks and dips, are left out.", "A reflectance is a flat surface's at normal incidence, and the colour is that of its mirror reflection in daylight. They and ε are means over polarisations. The film is free-standing and has that mean ε, and the sunlight is AM1.5G. The sphere is far smaller than the wavelength, and a value for a range is a mean over photon energy.", "r²SCAN puts the filled d bands of Au too high, so any transitions from them begin too low, in a true metal by some tenths of an eV. r²SCAN misplaces the f levels of La, so the transitions from or to them are unreliable.", "The lowest plasmon is taken as the first energy at which ε₁ rises through zero with an ε₂ under 2, or under 5 if that zero is sharp. The strongest peak of energy loss can lie far higher. Over 8 eV ε₁ often grazes zero, so the plasmon can be many eV wide, and another zero could have counted. Its energy hasn't been tested against measurement."], "values": {"unscreened_plasma_energy_of_free_electrons_eV": 4.56, "least_unscreened_plasma_energy_over_polarisations_eV": 3.25, "polarisation_of_plasmon_and_onset": "across c", "lowest_plasmon_eV": 13.51, "interband_onset_eV": null, "reflectance_percent": {"450 nm": 42, "550 nm": 47, "633 nm": 49, "650 nm": 50}, "permittivity_at_633_nm": {"ε1": -1.5, "ε2": 13}, "interband_ε2": {"0.5 eV": 38, "0.75 eV": 33, "1 eV": 27, "1.25 eV": 26, "1.5 eV": 19, "2 eV": 13, "3 eV": 10, "5 eV": 7.4}, "plasmonic_quality_−ε1/ε2_at_633_nm": 0.12, "colour_CIELAB": {"L*": 74, "a*": 0, "b*": 5, "C*": 5}, "sunlight_absorbed_by_an_opaque_piece_percent": 43, "daylight_through_a_10_nm_film_percent": 34, "width_of_hyperbolic_range_eV": 0.0, "absorption_of_a_small_sphere_in_water_um2_per_um3": {"400 to 700 nm": 20, "700 to 1350 nm": 6.8}, "mean_interband_ε2_from_800_to_2500_nm": 28}, "structure": {"origin_choice": 2, "cell": {"a": 4.638, "c": 10.765}, "sites": [["La", "2c", 0.25, 0.25, 0.2547], ["Ir", "2c", 0.25, 0.25, 0.6216], ["Au", "2a", 0.75, 0.25, 0], ["Sn", "2b", 0.75, 0.25, 0.5], ["Sn", "2c", 0.25, 0.25, 0.8595]], "relaxed_in": "r²SCAN", "starting_structure": "a calculated one from the Open Quantum Materials Database"}, "ground_state": {"method": "r²SCAN", "program": "dft", "energy_above_hull_meV_per_atom": 0, "magnetic_order": "none"}, "notes_on_the_results": {"notes": ["The free electrons' plasma energy is 4.56 eV (5.1 across c and 3.2 along c). The plasmon is given for light polarised across c, where the crystal conducts best. That polarisation's ε₁ first rises through zero at 2.43 eV, but with an ε₂ of 12 that is too damped to count as a plasmon. The lowest zero that is sharp, or has little loss, is the plasmon at 13.51 eV.", "For light polarised across c, the ε₂ of the transitions between bands is already over 1 at 0.3 eV, the lowest energy that is looked at, so no onset is given. A clear window, in which it stays under 1 just above the plasmon, is looked for only where the plasmon lies under 5 eV.", "The absorption of a small sphere of it in water has no strong, clear peak between 0.5 and 5 eV, but rises to 61 μm² per μm³ by 5 eV. The sphere's plasmon needs ε₁ near −3.5 and a small ε₂.", "From 5.29 eV to 5.52 eV, ε₁ is negative for one polarisation and positive for another, and that is the widest of several such stretches. But to count as hyperbolic it has to be larger in size than ε₂ in both, and no such range is 0.05 eV wide. Within that stretch it comes nearest at 5.40 eV, where ε is 0.29 + 7.0i across c and −2.5 + 8.3i along c."]}, "run_times": {"this_property": ["r²SCAN single point with independent-particle optics (10 atoms, 256 k-points, 128-point k-mesh for the optics, 177 bands, k·p interpolation between the k-points): 2.4 min on 4 vCPUs (AMD EPYC)."]}}